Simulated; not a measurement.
{"formula": "BaMg(CO3)2", "space_group": "R-3c", "property": "shifts of the vibrations at Γ with pressure", "method": {"name": "harmonic modes at Γ, from force constants by perturbation theory in r²SCAN, in cells with 2% less and more volume, with the shape and atoms relaxed", "program": "The DFT code, with our own scripts for the modes and their slopes", "known_error": "In our tests on 14 insulators without moments, half of 62 measured slopes, all under 10 cm⁻¹ per GPa, were met within 0.4, and nine in ten within 1.1."}, "notes": ["A Grüneisen parameter is −d ln ν/d ln V, and a slope is that times the frequency over the bulk modulus, both at zero pressure and 0 K.", "Under 50 cm⁻¹ neither a Grüneisen parameter nor a slope counts as a value, since a small error in the forces can change them much.", "In our tests, two codes' Grüneisen parameters differed by up to 0.15 for lines above 170 cm⁻¹, and mostly by up to 0.4 for those from 90 to 150, and none under 90 was compared. For a line near 90 cm⁻¹ that pressure softens fast, they were −5.9 and −4.4.", "Polar modes are taken at their transverse frequencies.", "The remaining notes are on the crystal's structure and ground state.", "The gap in r²SCAN is typically 20 to 30% too narrow, by our tests."], "caution": "Some of these results are doubtful; see the notes after them.", "structure": {"cell": {"a": 5.025, "c": 33.489}, "sites": [["Ba", "6a", 0, 0, 0.25], ["Mg", "6b", 0, 0, 0], ["C", "12c", 0, 0, 0.1306], ["O", "36f", 0.0418, 0.4821, 0.2962]], "relaxed_in": "r²SCAN", "starting_structure": "a calculated one from the Materials Project"}, "values": {"highest_mode_slope_cm-1_per_GPa": 8.4, "highest_mode_gruneisen_parameter": 0.39, "least_gruneisen_parameter_of_modes_from_50_cm-1": null, "modes": [{"frequency_cm-1": 35, "symmetry": "Eg", "allowed_in": "Raman", "gruneisen_parameter": null, "slope_cm-1_per_GPa": null, "kinetic_energy_and_motion": "O 50%, Ba 43%"}, {"frequency_cm-1": 45, "symmetry": "A2g", "allowed_in": "neither Raman nor infrared", "gruneisen_parameter": null, "slope_cm-1_per_GPa": null, "kinetic_energy_and_motion": "O 70%, Ba 30%; turns CO₃ groups"}, {"frequency_cm-1": 56, "symmetry": "A2u", "allowed_in": "infrared", "gruneisen_parameter": null, "slope_cm-1_per_GPa": null, "kinetic_energy_and_motion": "O 66%, Ba 29%"}, {"frequency_cm-1": 78, "symmetry": "Eu", "allowed_in": "infrared", "gruneisen_parameter": 2.5, "slope_cm-1_per_GPa": 2.9, "kinetic_energy_and_motion": "O 68%, Mg 16%, C 16%; shifts CO₃ groups"}, {"frequency_cm-1": 95, "symmetry": "A1g", "allowed_in": "Raman", "gruneisen_parameter": null, "slope_cm-1_per_GPa": null, "kinetic_energy_and_motion": "O 98%; turns CO₃ groups"}, {"frequency_cm-1": 107, "symmetry": "Eg", "allowed_in": "Raman", "gruneisen_parameter": 1.0, "slope_cm-1_per_GPa": 1.6, "kinetic_energy_and_motion": "Ba 54%, O 42%"}, {"frequency_cm-1": 116, "symmetry": "A1u", "allowed_in": "neither Raman nor infrared", "gruneisen_parameter": null, "slope_cm-1_per_GPa": null, "kinetic_energy_and_motion": "O 83%"}, {"frequency_cm-1": 121, "symmetry": "Eg", "allowed_in": "Raman", "gruneisen_parameter": 0.8, "slope_cm-1_per_GPa": 1.5, "kinetic_energy_and_motion": "O 86%; shifts CO₃ groups"}, {"frequency_cm-1": 122, "symmetry": "Eu", "allowed_in": "infrared", "gruneisen_parameter": 2.6, "slope_cm-1_per_GPa": 4.6, "kinetic_energy_and_motion": "Ba 50%, O 35%"}, {"frequency_cm-1": 123, "symmetry": "A2g", "allowed_in": "neither Raman nor infrared", "gruneisen_parameter": 0.2, "slope_cm-1_per_GPa": 0.3, "kinetic_energy_and_motion": "Ba 61%, O 35%"}, {"frequency_cm-1": 186, "symmetry": "A1u", "allowed_in": "neither Raman nor infrared", "gruneisen_parameter": 0.0, "slope_cm-1_per_GPa": 0.0, "kinetic_energy_and_motion": "O 77%, Mg 16%"}, {"frequency_cm-1": 196, "symmetry": "A2u", "allowed_in": "infrared", "gruneisen_parameter": -0.23, "slope_cm-1_per_GPa": -0.7, "kinetic_energy_and_motion": "O 71%, Ba 22%; turns CO₃ groups"}, {"frequency_cm-1": 205, "symmetry": "Eu", "allowed_in": "infrared", "gruneisen_parameter": 0.08, "slope_cm-1_per_GPa": 0.2, "kinetic_energy_and_motion": "O 87%; turns CO₃ groups"}, {"frequency_cm-1": 244, "symmetry": "Eg", "allowed_in": "Raman", "gruneisen_parameter": 1.49, "slope_cm-1_per_GPa": 5.3, "kinetic_energy_and_motion": "O 91%"}, {"frequency_cm-1": 247, "symmetry": "Eu", "allowed_in": "infrared", "gruneisen_parameter": 1.06, "slope_cm-1_per_GPa": 3.9, "kinetic_energy_and_motion": "O 79%, Mg 19%; turns CO₃ groups"}, {"frequency_cm-1": 273, "symmetry": "Eg", "allowed_in": "Raman", "gruneisen_parameter": 1.73, "slope_cm-1_per_GPa": 6.9, "kinetic_energy_and_motion": "O 94%; turns CO₃ groups"}, {"frequency_cm-1": 300, "symmetry": "A1g", "allowed_in": "Raman", "gruneisen_parameter": 1.06, "slope_cm-1_per_GPa": 4.7, "kinetic_energy_and_motion": "O 79%, C 21%; shifts CO₃ groups"}, {"frequency_cm-1": 301, "symmetry": "A2g", "allowed_in": "neither Raman nor infrared", "gruneisen_parameter": 0.43, "slope_cm-1_per_GPa": 1.9, "kinetic_energy_and_motion": "O 72%, C 19%; shifts CO₃ groups"}, {"frequency_cm-1": 344, "symmetry": "Eu", "allowed_in": "infrared", "gruneisen_parameter": 1.84, "slope_cm-1_per_GPa": 9.3, "kinetic_energy_and_motion": "Mg 71%, O 28%; stretches Mg–O"}, {"frequency_cm-1": 351, "symmetry": "Eu", "allowed_in": "infrared", "gruneisen_parameter": 1.95, "slope_cm-1_per_GPa": 10.0, "kinetic_energy_and_motion": "Mg 63%, O 36%; stretches Mg–O"}, {"frequency_cm-1": 363, "symmetry": "A2u", "allowed_in": "infrared", "gruneisen_parameter": 1.38, "slope_cm-1_per_GPa": 7.3, "kinetic_energy_and_motion": "Mg 87%; stretches Mg–O"}, {"frequency_cm-1": 430, "symmetry": "A1u", "allowed_in": "neither Raman nor infrared", "gruneisen_parameter": 1.06, "slope_cm-1_per_GPa": 6.7, "kinetic_energy_and_motion": "Mg 74%, O 16%; stretches Mg–O"}, {"frequency_cm-1": 700, "symmetry": "Eg", "allowed_in": "Raman", "gruneisen_parameter": 0.15, "slope_cm-1_per_GPa": 1.6, "kinetic_energy_and_motion": "O 91%; bends CO₃ groups"}, {"frequency_cm-1": 700, "symmetry": "Eu", "allowed_in": "infrared", "gruneisen_parameter": 0.18, "slope_cm-1_per_GPa": 1.8, "kinetic_energy_and_motion": "O 89%; bends CO₃ groups"}, {"frequency_cm-1": 701, "symmetry": "Eg", "allowed_in": "Raman", "gruneisen_parameter": 0.16, "slope_cm-1_per_GPa": 1.6, "kinetic_energy_and_motion": "O 92%; bends CO₃ groups"}, {"frequency_cm-1": 702, "symmetry": "Eu", "allowed_in": "infrared", "gruneisen_parameter": 0.18, "slope_cm-1_per_GPa": 1.9, "kinetic_energy_and_motion": "O 90%; bends CO₃ groups"}, {"frequency_cm-1": 867, "symmetry": "A2u", "allowed_in": "infrared", "gruneisen_parameter": -0.04, "slope_cm-1_per_GPa": -0.5, "kinetic_energy_and_motion": "C 79%, O 20%; bends CO₃ groups"}, {"frequency_cm-1": 874, "symmetry": "A1g", "allowed_in": "Raman", "gruneisen_parameter": -0.03, "slope_cm-1_per_GPa": -0.4, "kinetic_energy_and_motion": "C 77%, O 23%; bends CO₃ groups"}, {"frequency_cm-1": 878, "symmetry": "A2g", "allowed_in": "neither Raman nor infrared", "gruneisen_parameter": -0.01, "slope_cm-1_per_GPa": -0.1, "kinetic_energy_and_motion": "C 77%, O 23%; bends CO₃ groups"}, {"frequency_cm-1": 878, "symmetry": "A1u", "allowed_in": "neither Raman nor infrared", "gruneisen_parameter": -0.03, "slope_cm-1_per_GPa": -0.4, "kinetic_energy_and_motion": "C 75%, O 24%; bends CO₃ groups"}, {"frequency_cm-1": 1125, "symmetry": "A2u", "allowed_in": "infrared", "gruneisen_parameter": 0.39, "slope_cm-1_per_GPa": 6.4, "kinetic_energy_and_motion": "O 100%; stretches C–O symmetrically"}, {"frequency_cm-1": 1126, "symmetry": "A1g", "allowed_in": "Raman", "gruneisen_parameter": 0.38, "slope_cm-1_per_GPa": 6.3, "kinetic_energy_and_motion": "O 100%; stretches C–O symmetrically"}, {"frequency_cm-1": 1126, "symmetry": "A1u", "allowed_in": "neither Raman nor infrared", "gruneisen_parameter": 0.4, "slope_cm-1_per_GPa": 6.5, "kinetic_energy_and_motion": "O 99%; stretches C–O symmetrically"}, {"frequency_cm-1": 1126, "symmetry": "A2g", "allowed_in": "neither Raman nor infrared", "gruneisen_parameter": 0.38, "slope_cm-1_per_GPa": 6.3, "kinetic_energy_and_motion": "O 100%; stretches C–O symmetrically"}, {"frequency_cm-1": 1430, "symmetry": "Eg", "allowed_in": "Raman", "gruneisen_parameter": 0.31, "slope_cm-1_per_GPa": 6.5, "kinetic_energy_and_motion": "C 73%, O 27%; stretches C–O antisymmetrically"}, {"frequency_cm-1": 1447, "symmetry": "Eu", "allowed_in": "infrared", "gruneisen_parameter": 0.34, "slope_cm-1_per_GPa": 7.1, "kinetic_energy_and_motion": "C 73%, O 27%; stretches C–O antisymmetrically"}, {"frequency_cm-1": 1453, "symmetry": "Eg", "allowed_in": "Raman", "gruneisen_parameter": 0.36, "slope_cm-1_per_GPa": 7.8, "kinetic_energy_and_motion": "C 73%, O 27%; stretches C–O antisymmetrically"}, {"frequency_cm-1": 1472, "symmetry": "Eu", "allowed_in": "infrared", "gruneisen_parameter": 0.39, "slope_cm-1_per_GPa": 8.4, "kinetic_energy_and_motion": "C 73%, O 27%; stretches C–O antisymmetrically"}], "bulk_modulus_GPa": 68, "percent_change_of_axes_for_1_percent_of_volume": {"a": 0.12, "c": 0.76}}, "measured": ["Measured: bulk modulus 66.2 GPa (single crystal, single-crystal X-ray diffraction in a diamond-anvil cell)."], "ground_state": {"method": "r²SCAN", "program": "dft", "energy_above_hull_meV_per_atom": 1, "magnetic_order": "none"}, "notes_on_the_results": {"notes": ["The lines at 45, 56, 95 and 116 cm⁻¹ move too unevenly on the two sides to have a single slope. Squeezing and stretching give Grüneisen parameters of −4.92 and −16.17 at 45 cm⁻¹; 6.86 and 0.07 at 56 cm⁻¹; −2.91 and −5.17 at 95 cm⁻¹; 2.93 and 1.24 at 116 cm⁻¹. Any other figure for such a line is the mean of the two sides', and counts as no value.", "A separate calculation of its harmonic spectrum, by frozen waves, found no imaginary mode at its own wavevectors.", "The remaining notes are on the crystal's structure and ground state.", "The crystal's relaxation began in space group C2/c with 20 atoms in the primitive cell, and ended within 0.03 Å of the higher symmetry of space group R-3c."]}, "run_times": {"this_property": ["r²SCAN relaxation in a fixed cell, 7 runs (20 atoms, 180 k-points): from 12 s (1 step) to 34 s (6 steps) on 16 vCPUs (AMD EPYC), summing to 2.7 min.", "r²SCAN DFPT Γ-point phonons with their ground state, 3 runs (20 atoms, 36 k-points): 33 to 40 s each on 16 vCPUs (Intel Xeon), summing to 1.8 min.", "Together these used 71 vCPU-minutes."]}}